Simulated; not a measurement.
{"formula": "Zn2SeS", "space_group": "P-4m2", "property": "band gap", "method": {"name": "HSE06, without phonons or spin–orbit coupling, but for the values that name the coupling", "program": "dft", "known_error": "In our tests on 150 semiconductors to which it gave 1 to 4 eV, HSE06 missed the measured gap by 0.3 eV on average, and was up to about 1 eV too narrow in ionic ones."}, "notes": ["In our tests on 16 gaps under 4 eV, HSE06 with the coupling was 0.2 eV narrower than measured on average, and it can be 1 eV narrower in an ionic crystal."], "caution": "The crystal's structure or ground state is in some doubt; see the notes after the results.", "structure": {"cell": {"a": 3.908, "c": 5.526}, "sites": [["Zn", "2g", 0, 0.5, 0.2629], ["Se", "1a", 0, 0, 0], ["S", "1c", 0.5, 0.5, 0.5]], "relaxed_in": "r²SCAN", "starting_structure": "a calculated one from the Materials Project"}, "values": {"band_gap_eV": 2.76, "gap_type": "direct", "valence_top_at": "Γ", "conduction_bottom_at": "Γ", "least_direct_gap_eV": 2.76, "band_gap_with_spin_orbit_eV": 2.67}, "ground_state": {"method": "r²SCAN", "program": "dft", "energy_above_hull_meV_per_atom": 10, "band_gap_eV": 2.17, "magnetic_order": "none"}, "notes_on_the_results": {"notes": ["The gap with spin–orbit coupling is HSE06's, less the 0.09 eV that the coupling takes from the gap in r²SCAN on this structure.", "The remaining notes are on the crystal's structure and ground state.", "Learned potentials relaxed some other structures of this formula and put them higher, and DFT didn't calculate them, so one may still be lower."]}, "run_times": {"this_property": ["HSE06 single point (4 atoms, 108 k-points): 9 s on 16 vCPUs (AMD EPYC).", "r²SCAN+SOC single point with band energies (4 atoms, 96 k-points, with a search for the band edges): 62 s on 4 vCPUs (Intel Xeon).", "Together these used 6.5 vCPU-minutes.", "Of these, the runs added for a study of the band edges with spin–orbit coupling used 4.1 vCPU-minutes."]}}